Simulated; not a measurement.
{"formula": "Cr5S8", "space_group": "C2/m", "property": "Bader charges", "method": {"name": "r²SCAN, with Bader's analysis of the density", "program": "our DFT code", "known_error": "In our tests on over 100 crystals, our DFT code's and VASP's mean charges of an element differed by 0.01 e in the median, and by about 0.3 e at most, in perchlorates, where our DFT code's match a calculation with all the electrons."}, "notes": ["Sites are numbered by element in the order of the structure's list, and are given only where an element's atoms differ by 0.05 e or more.", "A Bader charge is not an oxidation state: in a salt it's usually smaller, and in an alloy it also counts how the atoms share the space.", "Our own script averages the atoms' charges, and gives any maximum of the density on a bond between two like atoms of a non-metal or metalloid to those atoms.", "Electrons between the atoms, as in an electride, count as an atom's unless the density has a maximum there.", "The remaining notes are on the crystal's structure and ground state.", "Without a U, r²SCAN can turn an insulating sulfide or selenide with moments into a metal, as r²SCAN did GaV₄S₈ in our tests, though most such metals had no gap in HSE06 either.", "r²SCAN can give a metal moments that are too large, or that the real one lacks, and can choose the wrong order.", "r²SCAN's large moments on Cr made several metals' volumes over 5% too large in our tests."], "caution": "The crystal's structure or ground state is in some doubt; see the notes after the results.", "structure": {"cell": {"a": 10.974, "b": 6.869, "c": 8.033, "beta": 131.8}, "sites": [["Cr", "2a", 0, 0, 0], ["Cr", "4h", 0, 0.2724, 0.5], ["Cr", "4i", 0.2663, 0, 0.006], ["S", "4i", 0.0207, 0, 0.3224], ["S", "4i", 0.458, 0, 0.6721], ["S", "8j", 0.213, 0.239, 0.1702]], "relaxed_in": "r²SCAN", "starting_structure": "a calculated one from the Materials Project"}, "values": {"mean_charges_e": {"Cr": 1.4, "S": -0.87}, "charges_of_unlike_sites_e": {"S1": -0.9, "S2": -0.78, "S3": -0.91}, "mean_basin_volumes_Å3": {"Cr": 9.4, "S": 22.3}}, "ground_state": {"method": "r²SCAN", "program": "our DFT code", "energy_above_hull_meV_per_atom": 29, "magnetic_order": "ferrimagnetic", "kind_of_order_is_decided_in_this_method": false}, "notes_on_the_results": {"notes": ["The remaining notes are on the crystal's structure and ground state.", "Learned potentials relaxed some other structures of this formula and put them higher, and DFT didn't calculate them, so one may still be lower.", "The magnetic order is undecided, since the lowest states are too close to rank with confidence.", "Against the structure on which the magnetic orders were first compared, the lowest one's relaxation strains the crystal by up to 1.8% and shifts atoms by up to 0.06 Å."]}, "run_times": {"this_property": ["Our DFT code, r²SCAN single point with Bader charges (13 atoms, 384 k-points, spin-polarised): 26 s on 16 vCPUs (AMD EPYC)."]}}